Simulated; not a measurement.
{"formula": "Sn4SbTe5", "space_group": "I4/m", "property": "Mössbauer parameters", "of": {"nucleus": "119Sn"}, "method": {"name": "r²SCAN+rVV10", "program": "dft", "known_error": "In our tests its isomer shifts missed 27 measured ones by 0.12 mm/s on average, and its splittings were typically a quarter off, and too large for tin(II)."}, "notes": ["The parameters are for atoms at rest. Velocities are for the γ ray of 23.87 keV. The splitting has the sign of eQVzz, for the excited level's tabulated quadrupole moment Q of −132 mb (Stone, IAEA, INDC(NDS)-0833, 2021).", "The isomer shift is against CaSnO₃ or SnO₂, from the density at the nucleus by a straight line that is fitted to the measured shifts of 27 sites. How well it ranks similar crystals hasn't been tested.", "Spin–orbit coupling is left out, which can move the gradients at and beside Sn, Sb and Te. In our tests it moved some heavy elements' by next to nothing, and Bi's in Bi₂Se₃ by over half."], "structure": {"cell": {"a": 9.959, "c": 6.342}, "sites": [["Sn", "8h", 0.1998, 0.4007, 0], ["Sb", "2a", 0, 0, 0], ["Te", "2b", 0, 0, 0.5], ["Te", "8h", 0.0989, 0.7024, 0]], "relaxed_in": "r²SCAN+rVV10", "starting_structure": "a calculated one from the Alexandria database"}, "values": {"sites": {"Sn": {"isomer_shift_mm_per_s": 3.41, "quadrupole_splitting_mm_per_s": 0.18, "Vzz_1e21_V_per_m2": -2.05, "asymmetry": 0.72, "Vzz_axis": "at right angles to c (towards a neighbouring Te)"}}}, "ground_state": {"method": "r²SCAN+rVV10", "program": "dft", "energy_above_hull_meV_per_atom": 53, "magnetic_order": "none"}, "notes_on_the_results": {"notes": ["At Sn, a coarser mesh of k-points changes the quadrupole splitting by 0.02 mm/s.", "By Löwdin's projections, Sn's valence shell holds 1.86 s and 2.02 p electrons, of which the p orbital along the axis of Vzz holds 0.69 electrons, and the two across it 0.66 each on average. These counts move charge from anions to cations, so they compare only between sites with like neighbours, and to about 0.03 electron. In our tests an imbalance of under 0.2 electron followed the gradient poorly. In a few test crystals an s electron was worth about +3.6 mm/s of shift, and a p electron −0.4."]}, "run_times": {"this_property": ["r²SCAN+rVV10 single point with electric field gradients, 2 runs (10 atoms): 15 s (640 k-points) and 26 s (1,296 k-points) on 16 vCPUs (AMD EPYC).", "r²SCAN+rVV10 single point (10 atoms, 320 k-points): 16 s on 16 vCPUs (AMD EPYC).", "Together these used 15 vCPU-minutes."]}}